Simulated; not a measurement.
{"formula": "BaHgNiF6", "space_group": "P-31c", "property": "refractive index and optical absorption", "method": {"name": "r²SCAN+U by independent particles, moved to HSE06's gap, without excitons, local fields, phonons or spin–orbit coupling", "program": "dft", "known_error": "We have no test on magnets, and in our tests on 54 other crystals with direct gaps over 1.2 eV, it missed the refractive index measured below the gap by 3% on average."}, "notes": ["In a magnet one shift for all transitions is crude, and those within an ion's own shell, which colour many such crystals, are missing. If p, d or f levels of Hg form a band edge, spin–orbit coupling mixes them, which can brighten a weak or forbidden transition, though not one that parity forbids, and can shrink the spread between polarisations.", "The onsets share the error of HSE06's gap. In our tests on 44 magnetic insulators of 3d metals, HSE06 missed the measured gap, mostly an edge of absorption, by 0.7 eV on average, and was usually too wide.", "The remaining notes are on the crystal's structure and ground state.", "In our tests on five chlorides and bromides, the gap in r²SCAN with a U was up to 1.5 eV too narrow. We have tested no fluoride, whose gap may be several eV too narrow.", "r²SCAN+U can choose the wrong magnetic order, or give one to a crystal that really has none."], "caution": "The crystal's structure or ground state is in some doubt; see the notes after the results.", "structure": {"cell": {"a": 5.719, "c": 10.859}, "sites": [["Ba", "2b", 0, 0, 0], ["Hg", "2c", "1/3", "2/3", 0.25], ["Ni", "2d", "2/3", "1/3", 0.25], ["F", "12i", 0.0386, 0.3832, 0.6446]], "relaxed_in": "r²SCAN+U (U = 2.4 eV on Ni)", "starting_structure": "a calculated one from the Alexandria database"}, "values": {"refractive_index_at_long_wavelengths": 1.55, "electronic_permittivity": 2.4, "refractive_index_at_589_nm": 1.57, "refractive_index_at_589_nm_by_polarisation": {"across c": 1.58, "along c": 1.54}, "birefringence_at_long_wavelengths": 0.029, "birefringence_at_589_nm": 0.033, "abbe_number": 48, "onset_of_direct_absorption_at_1_per_μm_eV": 4.75, "onset_above_band_gap_eV": 0.55, "onset_of_direct_absorption_at_10_per_μm_eV": 6.25, "direct_absorption_at_589_nm_per_μm": 0, "efficiency_of_an_ideal_solar_cell_0.5_μm_thick_by_direct_absorption_percent": 0.0}, "ground_state": {"method": "r²SCAN+U", "program": "dft", "energy_above_hull_meV_per_atom": 55, "magnetic_order": "ferromagnetic", "kind_of_order_is_decided_in_this_method": false}, "notes_on_the_results": {"notes": ["Every transition is moved up by 0.93 eV, which makes the least direct gap 4.25 eV, as in HSE06. The band gap in HSE06 is 4.20 eV, and without a phonon or the flip of a spin nothing is absorbed between the two.", "The transition across r²SCAN+U's least direct gap, at Γ, is weak: its Kane energy 2|p|²/m is 0.04 eV, as a mean over polarisations (0.06 across c and 0.00 along c). That is summed over the 2 transitions within about 0.03 eV of the lowest. The first transition at that point whose mean Kane energy is 1 eV or more lies 1.86 eV higher.", "Direct absorption that is under 1 per μm, but can still matter in a thick piece, begins at the least direct gap of 4.25 eV.", "Some polarisation reaches 1 per μm at 4.68 eV, and at 5.51 eV all of them do, a spread of 0.83 eV. By axis, it is first reached at 4.68 eV across c and 5.51 eV along c.", "Up to 11 eV, the mean ε₂, smoothed by 0.1 eV, has peaks of 0.34 at 5.3 eV, 2.0 at 7.2 eV, 1.3 at 8.6 eV and 1.4 at 9.2 eV.", "The remaining notes are on the crystal's structure and ground state.", "The magnetic order is undecided, since the lowest states are too close to rank with confidence."]}, "run_times": {"this_property": ["HSE06 single point (18 atoms, 32 k-points, spin-polarised): 53 s on 16 vCPUs (Intel Xeon).", "r²SCAN+U single point with independent-particle optics (18 atoms, 196 k-points, 174 bands, k·p interpolation between the k-points, spin-polarised): 66 s on 16 vCPUs (Intel Xeon).", "r²SCAN+U single point with independent-particle optics (18 atoms, 196 k-points, 1 k-point for the optics, 51 empty bands, spin-polarised): 39 s on 16 vCPUs (Intel Xeon).", "Together these used 42 vCPU-minutes."]}}